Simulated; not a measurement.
{"material": "amorphous Hf₅₉Si₁₈Al₁₅Ti₈ oxide", "family": "amorphous high-κ oxides", "design": {"base": "Hf", "second": "Al", "second_percent": 15, "third": "Si", "third_percent": 18, "fourth": "Ti", "fourth_percent": 8, "nitrogen": 0}, "nominal_atomic_percent": {"Al": 5.13, "Hf": 20.17, "O": 65.81, "Si": 6.15, "Ti": 2.74}, "method": "One cell of this glass, which learned potentials quenched from the melt and DFT then relaxed. One cell's values scatter about the glass's. Springs kept the hot anions from pairing. So fast a quench leaves more disorder than a real glass has, and the composition may really crystallise or unmix. VASP then calculated the cells in r²SCAN+rVV10 at one k-point, without spin. A cell counts as relaxed if no force is over 0.15 eV/Å. A learned potential proposes how the ions follow a strain or a field, and directions in which it slides are pinned. That can leave one cell's modulus a fifth too high. The moduli are Voigt's averages, an upper bound. Neighbours are counted within 1.32 times the cation's usual distance to its three nearest anions, and their means are over the cations. The mean bond length averages each kind of bond's median. The formation energy is from the elements' crystals and molecules, whose runs had their own cutoff and k-meshes, with no correction. The electrons' responses are plain r²SCAN's. The spectrum is of independent electrons on a finer mesh, with the empty bands raised by HSE06's shift. Tauc's line is fitted where α is 30,000 to 200,000 per cm, and no gap is given where it ends well below the cells' lowest transitions. The index is at 633 nm, from ε∞ in a finite field, with that spectrum's dispersion.", "check_against_measurements": {"summary": "Against measurements on dense films and bulk glasses of oxides and oxynitrides, this method's mean error, and its root-mean-square error in a change, were: density 1% low and 5% (45 cases); Young's modulus 18% low and 21% (29 cases); index 1% high and 3% (34 cases); dielectric constant κ 3% low and 37% (76 cases); Tauc gap 13% low and 23% (31 cases, and 1 with no value). Over amorphous materials of all sorts, they were 1% high and 2% for 50 bond lengths, and 1% high and 13% for 53 coordination numbers. No formation energy or thermal conductivity was compared.", "properties": {"density": {"bar": "met", "least_change_taken_as_resolved": "12%"}, "Young's modulus": {"bar": "missed, with an error in a change of 21% (23% among films), against a bar of 11% and 64% for predicting no change", "least_change_taken_as_resolved": "26%"}, "refractive index": {"bar": "missed, with an error in a change of 4.1% among films, against a bar of 3.5% and 19% for predicting no change", "least_change_taken_as_resolved": "7%"}, "dielectric constant κ": {"bar": "missed, with an error in a change of 37% (45% among films), against a bar of 15% and 90% for predicting no change", "least_change_taken_as_resolved": "57%"}, "Tauc gap": {"bar": "missed, with an error in a change of 23%, against a bar of 9% and 39% for predicting no change", "least_change_taken_as_resolved": "26%"}, "mean bond length": {"bar": "missed, with an error in a change of 2.7% among films, against a bar of 2% and 22% for predicting no change", "least_change_taken_as_resolved": "4%"}, "mean coordination number": {"bar": "missed, with an error in a change of 13% (15% among films), against a bar of 10% and 69% for predicting no change", "least_change_taken_as_resolved": "17%"}}}, "atoms_in_the_cell": {"Al": 6, "Hf": 20, "O": 67, "Si": 6, "Ti": 3}, "density_g_per_cm3": 6.816, "youngs_modulus_gpa": 144.416, "mean_coordination": 5.657, "mean_bond_length_angstrom": 2.006, "formation_energy_ev_per_atom": -3.448, "bulk_modulus_gpa": 114.816, "shear_modulus_gpa": 55.959, "failures": [], "structure_from_the_learned_potential": {"cubic_cell_side_angstrom": 10.796, "positions_angstrom": {"Al": [[0.215, 1.42, 0.821], [4.373, 5.719, 10.561], [5.695, 2.608, 3.031], [6.099, 0.288, 4.462], [4.459, 10.503, 7.285], [10.649, 9.33, 2.351]], "Hf": [[8.021, 8.527, 10.714], [1.036, 1.318, 3.952], [8.938, 2.779, 6.171], [3.765, 3.278, 8.649], [1.62, 1.063, 7.082], [0.821, 9.186, 9.503], [0.072, 3.773, 8.448], [1.425, 8.759, 6.194], [8.858, 2.842, 2.919], [5.579, 7.108, 8.307], [8.563, 2.119, 10.193], [4.693, 7.901, 5.28], [9.033, 7.173, 7.909], [9.253, 10.383, 5.343], [7.026, 5.608, 4.973], [5.46, 2.752, 6.119], [4.096, 5.149, 2.929], [7.923, 8.29, 3.25], [4.887, 7.938, 1.495], [7.533, 5.098, 1.223]], "O": [[5.245, 4.921, 9.147], [0.799, 5.538, 1.599], [2.726, 7.721, 5.199], [7.016, 3.168, 2.08], [1.961, 2.078, 5.47], [0.626, 10.124, 7.808], [9.653, 1.581, 4.534], [7.075, 3.962, 6.489], [10.442, 2.726, 10.214], [8.163, 0.834, 6.649], [3.602, 6.619, 9.107], [0.341, 3.14, 3.015], [10.69, 5.674, 4.062], [2.719, 0.449, 3.397], [5.362, 4.175, 4.194], [10.022, 5.64, 8.635], [9.736, 8.416, 9.493], [9.811, 8.858, 3.901], [2.826, 9.825, 9.799], [7.594, 10.188, 4.149], [5.267, 0.853, 2.849], [7.563, 6.221, 3.017], [7.331, 5.993, 8.204], [3.903, 9.616, 1.659], [0.293, 0.238, 2.285], [1.664, 7.83, 8.036], [6.786, 7.737, 4.817], [8.081, 6.645, 0.135], [10.614, 2.06, 7.217], [8.683, 6.243, 5.923], [9.22, 1.599, 1.243], [8.647, 3.155, 8.3], [8.839, 9.128, 6.834], [4.677, 7.008, 3.347], [8.48, 4.022, 4.513], [1.95, 2.027, 0.911], [4.852, 9.671, 4.14], [7.272, 8.41, 8.713], [2.854, 10.157, 6.503], [8.26, 0.165, 9.673], [3.282, 4.223, 10.7], [3.174, 6.602, 1.167], [5.747, 2.682, 8.165], [0.712, 0.217, 10.387], [3.514, 1.023, 8.186], [1.818, 2.404, 8.805], [5.393, 7.427, 10.425], [9.249, 4.39, 1.801], [2.292, 4.808, 3.518], [6.68, 2.009, 4.456], [0.538, 10.51, 5.263], [1.074, 8.257, 1.686], [9.188, 8.986, 1.46], [5.162, 0.74, 5.942], [4.874, 8.668, 7.172], [6.706, 8.722, 1.665], [1.816, 4.942, 8.422], [0.047, 7.124, 6.317], [7.359, 3.753, 10.344], [5.379, 5.447, 1.282], [3.807, 3.579, 6.734], [4.114, 1.859, 10.523], [10.438, 4.345, 6.343], [5.413, 6.25, 6.307], [4.132, 3.134, 2.162], [5.986, 10.677, 8.23], [1.279, 7.007, 10.246]], "Si": [[1.538, 6.859, 1.066], [4.051, 10.542, 2.966], [10.246, 5.793, 5.607], [0.742, 4.751, 3.03], [2.031, 6.476, 8.843], [3.344, 2.844, 0.778]], "Ti": [[6.936, 4.166, 8.518], [2.614, 0.755, 9.959], [7.65, 10.325, 8.045]]}}, "structure_relaxed_by_dft": {"cubic_cell_side_angstrom": 10.762, "positions_angstrom": {"Al": [[0.213, 1.411, 0.808], [4.359, 5.705, 10.529], [5.686, 2.607, 3.026], [6.088, 0.282, 4.443], [4.438, 10.467, 7.266], [10.627, 9.301, 2.355]], "Hf": [[7.983, 8.524, 10.687], [1.03, 1.33, 3.939], [8.897, 2.771, 6.156], [3.738, 3.279, 8.606], [1.602, 1.04, 7.059], [0.823, 9.143, 9.467], [0.076, 3.74, 8.428], [1.407, 8.723, 6.15], [8.819, 2.822, 2.918], [5.558, 7.09, 8.283], [8.511, 2.115, 10.176], [4.675, 7.879, 5.265], [9.009, 7.144, 7.9], [9.225, 10.357, 5.34], [6.991, 5.596, 4.962], [5.439, 2.74, 6.094], [4.08, 5.127, 2.926], [7.919, 8.265, 3.243], [4.878, 7.907, 1.499], [7.523, 5.1, 1.219]], "O": [[5.226, 4.908, 9.117], [0.776, 5.521, 1.57], [2.704, 7.692, 5.144], [6.992, 3.172, 2.063], [1.956, 2.083, 5.461], [0.596, 10.077, 7.775], [9.618, 1.574, 4.524], [7.049, 3.952, 6.473], [10.403, 2.698, 10.19], [8.12, 0.834, 6.633], [3.594, 6.603, 9.081], [0.325, 3.128, 3.008], [10.637, 5.665, 4.043], [2.725, 0.47, 3.386], [5.359, 4.152, 4.189], [10.02, 5.621, 8.614], [9.705, 8.395, 9.47], [9.811, 8.828, 3.915], [2.841, 9.775, 9.733], [7.578, 10.147, 4.144], [5.268, 0.857, 2.83], [7.544, 6.21, 3.007], [7.307, 5.969, 8.174], [3.894, 9.595, 1.628], [0.3, 0.237, 2.279], [1.67, 7.808, 7.989], [6.762, 7.717, 4.812], [8.062, 6.631, 0.106], [10.567, 2.039, 7.196], [8.644, 6.221, 5.918], [9.184, 1.582, 1.248], [8.61, 3.129, 8.285], [8.808, 9.098, 6.822], [4.68, 6.973, 3.348], [8.454, 4.021, 4.499], [1.946, 2.019, 0.91], [4.843, 9.637, 4.11], [7.243, 8.382, 8.691], [2.841, 10.114, 6.486], [8.221, 0.152, 9.667], [3.267, 4.217, 10.671], [3.165, 6.572, 1.169], [5.715, 2.663, 8.134], [0.732, 0.205, 10.353], [3.497, 1.024, 8.156], [1.802, 2.399, 8.77], [5.382, 7.417, 10.393], [9.233, 4.379, 1.801], [2.268, 4.794, 3.489], [6.693, 1.999, 4.437], [0.546, 10.495, 5.252], [1.085, 8.238, 1.684], [9.168, 8.936, 1.477], [5.146, 0.724, 5.918], [4.859, 8.646, 7.153], [6.69, 8.701, 1.672], [1.831, 4.913, 8.383], [0.035, 7.1, 6.307], [7.336, 3.762, 10.316], [5.368, 5.454, 1.281], [3.789, 3.583, 6.695], [4.121, 1.855, 10.489], [10.391, 4.319, 6.33], [5.38, 6.225, 6.289], [4.132, 3.124, 2.157], [5.96, 10.643, 8.214], [1.282, 6.992, 10.203]], "Si": [[1.533, 6.838, 1.057], [4.045, 10.515, 2.939], [10.202, 5.768, 5.592], [0.714, 4.739, 3.004], [2.024, 6.454, 8.796], [3.338, 2.835, 0.777]], "Ti": [[6.907, 4.154, 8.489], [2.624, 0.734, 9.931], [7.627, 10.288, 8.027]]}}, "run_times": ["melt and quench on the learned potential PET-MAD-S 1.6 (with VASP's single points, to correct its pressure), 6 runs (97 to 102 atoms): 3,340 to 4,161 s each on 4 vCPUs (Intel Xeon).", "r²SCAN+rVV10 relaxation in VASP, 6 runs (97 to 102 atoms): 476 to 1,148 s each on 16 vCPUs (AMD EPYC, Intel Xeon).", "r²SCAN response to a field in VASP, 4 runs (97 to 102 atoms): 1,131 to 2,130 s each on 16 vCPUs (AMD EPYC, Intel Xeon).", "r²SCAN+rVV10 force constants in VASP, 4 runs (97 to 102 atoms): 578 to 878 s each on 16 vCPUs (AMD EPYC, Intel Xeon).", "r²SCAN+rVV10 elastic constants in VASP, 5 runs (97 to 102 atoms): 1,056 to 2,613 s each on 16 vCPUs (AMD EPYC, Intel Xeon).", "HSE06 levels in VASP, 4 runs (97 to 102 atoms): 162 to 245 s each on 16 vCPUs (AMD EPYC, Intel Xeon).", "r²SCAN optical spectrum in VASP, 4 runs (97 to 102 atoms): 640 to 1,044 s each on 16 vCPUs (AMD EPYC).", "r²SCAN+rVV10 elastic constants in VASP, with no result: 1,344 s on 16 vCPUs (Intel Xeon)."]}